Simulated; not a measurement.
{"formula": "Ba2YFe3O8", "space_group": "P4/mmm", "property": "surface energy and band edges", "of": {"face": "(1 0 1)", "termination": "half a plane of O, with O at 0.44 Å and BaFe at 0.60 Å beneath it as cut"}, "method": {"name": "r²SCAN+U (U = 2.5 eV on Fe) on a slab, with HSE06 for the band edges that are marked so", "program": "dft", "known_error": "Magnets with a gap are untested, and on ten faces of other crystals ionisation energies were on average 0.8 eV too low in r²SCAN and 0.4 eV off in HSE06, and up to 1.7 and 1.1 too low. No slab in those tests had a U."}, "notes": ["The slab was started in the crystal's magnetic order, and no other was tried at the face.", "The moments are sizes, for each element's outermost atoms, however deep those lie. Each is within a sphere whose radius is about 0.4 of its atom's shortest bond, so a change in that bond at the face changes the value by that alone.", "The cut leaves half of one plane on each side, and a face that ends in a whole plane can have very different values.", "The cut breaks 20.4 Ba–O (2.75 to 3.26 Å), 6.1 Fe–O (1.96 to 2.03 Å) and 4.1 Y–O (2.40 Å) bonds per nm², for the two new faces together.", "With a U, the d or f electrons at a face may have several states, and no other was sought.", "The slab is bare and stoichiometric. A learned potential (PET-OMat) chose its cut and starting positions, from which r²SCAN+U relaxed it, with its middle held. A reconstruction may have been missed.", "The remaining notes are on the crystal's structure and ground state.", "In our tests on oxides, the gap in r²SCAN with a U missed measured ones by 0.5 eV on average, and was about as often too wide as too narrow.", "r²SCAN+U can choose the wrong magnetic order, or give one to a crystal that really has none."], "caution": "Some of these results are doubtful; see the notes after them.", "values": {"surface_energy_J_per_m2": 1.13, "ionisation_energy_eV": 3.94, "electron_affinity_eV": 2.46, "ionisation_energy_hse06_eV": 4.51, "electron_affinity_hse06_eV": 2.06, "gap_at_face_eV": 1.48, "tensile_surface_stress_averaged_over_directions_N_per_m": 1.8, "outer_atoms_move_out_from_slab_middle_A": {"O": 0.0}, "moment_within_spheres_of_topmost_atoms_μB": {"Fe": 3.62}, "their_moment_within_spheres_in_the_crystal_μB": {"Fe": 3.69}}, "structure": {"cell": {"a": 3.924, "c": 11.835}, "sites": [["Ba", "2g", 0, 0, 0.3376], ["Y", "1a", 0, 0, 0], ["Fe", "1d", 0.5, 0.5, 0.5], ["Fe", "2h", 0.5, 0.5, 0.1599], ["O", "2e", 0, 0.5, 0.5], ["O", "2h", 0.5, 0.5, 0.3156], ["O", "4i", 0, 0.5, 0.1173]], "relaxed_in": "r²SCAN+U (U = 2.5 eV on Fe)", "starting_structure": "a calculated one from the Materials Project", "slab": {"atoms": 140, "thickness_A": 18.6, "surface_cell": {"a": 7.85, "b": 12.47, "gamma": 90.0}}}, "ground_state": {"method": "r²SCAN+U", "program": "dft", "energy_above_hull_meV_per_atom": 1, "magnetic_order": "antiferromagnetic"}, "notes_on_the_results": {"notes": ["Those differ slightly, which adds to the error of any difference between the runs, and can by itself fail a check.", "Another cut of this face gives 1.17 J/m², as the mean of its two sides."]}, "run_times": {"this_property": ["The learned potential PET-OMat, first guess at the structure, which DFT may not use (28 atoms): 10 s on 4 vCPUs (AMD EPYC).", "The learned potential PET-OMat, screening and relaxations of candidate slabs, 8 runs: from 14 s (at most 96 atoms) to 6.2 min (at most 200 atoms, 7 faces) on 16 vCPUs (AMD EPYC), summing to 19 min.", "r²SCAN+U single point, 31 runs (spin-polarised): from 22 s (28 atoms, 63 k-points) to 24 min (168 atoms, 9 k-points, cell with vacuum) on 16 vCPUs (AMD EPYC), summing to 2.3 h.", "r²SCAN+U single point, 4 runs (28 atoms, spin-polarised): from 52 s to 79 s (both of those: 48 k-points) on 4 vCPUs (AMD EPYC), summing to 4.3 min.", "r²SCAN+U single point, 4 runs (spin-polarised, cell with vacuum): from 15 min (140 atoms, 35 k-points) to 48 min (168 atoms, 28 k-points) on 32 vCPUs (AMD EPYC), summing to 2.2 h.", "r²SCAN+U single point, 2 runs (140 atoms, spin-polarised, cell with vacuum): 22 min (9 k-points) and 1.8 h (49 k-points) on 32 vCPUs.", "r²SCAN+U relaxation in a fixed cell, 11 runs (spin-polarised, cell with vacuum): from 1.7 min (84 atoms, 6 k-points, 6 steps) to 24 min (168 atoms, 6 k-points, 9 steps) on 16 vCPUs (AMD EPYC), summing to 76 min.", "r²SCAN+U relaxation in a fixed cell, 2 runs (168 atoms, spin-polarised, cell with vacuum): 37 min (9 k-points, 17 steps) and 49 min (15 k-points, 9 steps) on 32 vCPUs (AMD EPYC).", "r²SCAN+U single point with band energies (168 atoms, 28 k-points, bands at 15 k-points, spin-polarised, cell with vacuum): 31 min on 32 vCPUs (AMD EPYC).", "r²SCAN+U single point with band energies (28 atoms, 25 k-points, bands at 1 k-point, spin-polarised): 27 s on 4 vCPUs (AMD EPYC).", "r²SCAN+U single point with band energies, 5 runs (spin-polarised, cell with vacuum): from 6.3 min (140 atoms, 6 k-points, bands at 14 k-points) to 18 min (168 atoms, 8 k-points, bands at 17 k-points) on 16 vCPUs (AMD EPYC), summing to 62 min.", "HSE06 single point with band energies (28 atoms, 25 k-points, bands at 2 k-points, spin-polarised): 63 s on 16 vCPUs (AMD EPYC).", "HSE06 single point, 2 runs (112 atoms, spin-polarised, cell with vacuum): 22 min (6 k-points) and 24 min (9 k-points) on 32 vCPUs (Intel Xeon).", "HSE06 single point, 4 runs (spin-polarised, cell with vacuum): from 3.4 min (84 atoms, 2 k-points) to 15 min (112 atoms, 3 k-points) on 16 vCPUs (AMD EPYC), summing to 29 min.", "Together these used 313 vCPU-hours.", "These runs were for 8 cuts of its faces together."]}}